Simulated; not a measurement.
{"formula": "YbCdSn", "space_group": "P-62m", "property": "optical response and colour of a metal", "method": {"name": "r²SCAN", "program": "dft", "known_error": "In our tests on 21 metals, its reflectance near 633 nm missed the measured one by 4 percentage points in the median, but by 19 to 28 in copper, TiN and AuAl₂, and in an earlier test by 38 in VN."}, "notes": ["The spectrum is that of independent particles, without local fields or spin–orbit coupling. The free electrons' damping isn't calculated, but taken as 0.1 eV. The transitions between bands are smeared by 0.1 eV, and their lifetimes, which would smooth peaks and dips, are left out.", "A reflectance is a flat surface's at normal incidence, and the colour is that of its mirror reflection in daylight. They and ε are means over polarisations. The film is free-standing and has that mean ε, and the sunlight is AM1.5G. The sphere is far smaller than the wavelength, and a value for a range is a mean over photon energy.", "Correlation, which makes the electrons of a narrow f band heavier, is left out, so the real plasma energies are probably lower. r²SCAN misplaces the f levels of Yb, so the transitions from or to them are unreliable.", "The remaining notes are on the crystal's structure and ground state.", "r²SCAN binds trivalent Yb too weakly, by about 0.6 eV for each Yb atom beyond its usual error, and divalent YbCl₂ by 0.4, in our tests against measurement. It also puts Yb's filled 4f levels too high, which narrows the gap of a compound of divalent Yb or closes it."], "caution": "Some of these results are doubtful; see the notes after them.", "structure": {"cell": {"a": 7.598, "c": 4.629}, "sites": [["Yb", "3f", 0.4238, 0, 0], ["Cd", "3g", 0.7497, 0, 0.5], ["Sn", "1a", 0, 0, 0], ["Sn", "2d", "1/3", "2/3", 0.5]], "relaxed_in": "r²SCAN", "starting_structure": "a calculated one from the Materials Project"}, "values": {"unscreened_plasma_energy_of_free_electrons_eV": null, "polarisation_of_plasmon_and_onset": "none, as they are those of the mean ε", "lowest_plasmon_eV": null, "interband_onset_eV": null, "reflectance_percent": {"450 nm": 58, "550 nm": 60, "633 nm": 58, "650 nm": 59}, "permittivity_at_633_nm": {"ε1": 9.4, "ε2": 33}, "interband_ε2": {"0.5 eV": 31, "0.75 eV": 37, "1 eV": 19, "1.25 eV": 17, "1.5 eV": 18, "2 eV": 33, "3 eV": 20, "5 eV": 4.3}, "colour_CIELAB": {"L*": 82, "a*": 0, "b*": 1, "C*": 2}, "sunlight_absorbed_by_an_opaque_piece_percent": 45, "daylight_through_a_10_nm_film_percent": 14, "width_of_hyperbolic_range_eV": 0.0, "absorption_of_a_small_sphere_in_water_um2_per_um3": {"400 to 700 nm": 11, "700 to 1350 nm": 3.0}, "mean_interband_ε2_from_800_to_2500_nm": 24}, "ground_state": {"method": "r²SCAN", "program": "dft", "energy_above_hull_meV_per_atom": 0, "magnetic_order": "none"}, "notes_on_the_results": {"notes": ["In this method it is a semimetal, whose few free carriers depend on how the Fermi level is smeared. Their plasma energy comes out about 1.1 eV (1.0 across c and 1.3 along c), which is too rough to count as a value, and the plasmon gets none either.", "Up to 8 eV, the mean ε₂ of the transitions between bands has local peaks of 39 at 0.7 eV and 37 at 1.8 eV. It is already over 1 at 0.3 eV, the lowest energy that is looked at, so no onset is given.", "The absorption of a small sphere of it in water has no strong, clear peak between 0.5 and 5 eV, but rises to 125 μm² per μm³ by 5 eV. The sphere's plasmon needs ε₁ near −3.5 and a small ε₂.", "From 2.15 eV to 2.47 eV, ε₁ is negative for one polarisation and positive for another. But to count as hyperbolic it has to be larger in size than ε₂ in both, and no such range is 0.05 eV wide. Within that stretch it comes nearest at 2.17 eV, where ε is 1.2 + 31i across c and −1.7 + 34i along c.", "The remaining notes are on the crystal's structure and ground state.", "The ground state's bands, in r²SCAN, touch or overlap only slightly, and that functional can close a real gap.", "Spin–orbit coupling takes the ground state's density of states at the Fermi level from 0.17 to 0.51 per eV per atom. So large a change may come from a sharp peak, and is then unreliable."]}, "run_times": {"this_property": ["r²SCAN single point with independent-particle optics (9 atoms, 360 k-points, 79 empty bands): 75 min on 4 vCPUs (AMD EPYC)."]}}